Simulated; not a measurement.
{"formula": "Rb2TeSe4", "space_group": "C2/m", "property": "electronic permittivity and Born charges", "method": {"name": "HSE06 perturbation theory, with the ions held, on the structure from r²SCAN+rVV10", "program": "dft", "known_error": "In our tests of HSE06 on 19 crystals without moments, the electronic permittivity was typically 2% from the measured one, and at worst 35% too low."}, "notes": ["The indices and the reflectance, at normal incidence, hold well below the gap and above the vibrations, and the polarisability is by Clausius and Mossotti's relation. A single permittivity is a mean over directions, and the single index and the reflectance follow from the mean electronic permittivity. The principal indices are listed lowest first, and the birefringence is their spread.", "Tensors have x along a and y in the plane of a and b, and a Born tensor is that of the atom at its site's listed position, with a row for each direction of the field.", "The structure's stability wasn't tested in HSE06.", "The values leave out spin–orbit coupling.", "The remaining notes are on the crystal's structure and ground state.", "Without spin–orbit coupling, a narrow gap in r²SCAN+rVV10 of a compound of Sb, Te, Hg or Tl can be too wide as well as too narrow."], "caution": "Some of these results are doubtful; see the notes after them.", "structure": {"cell": {"a": 10.995, "b": 8.561, "c": 5.283, "beta": 116.24}, "sites": [["Rb", "4i", 0.3235, 0, 0.6662], ["Te", "2a", 0, 0, 0], ["Se", "8j", 0.0849, 0.2373, 0.7381]], "relaxed_in": "r²SCAN+rVV10", "starting_structure": "a calculated one from the Materials Project"}, "values": {"electronic_permittivity": 6.75, "refractive_index": 2.6, "principal_refractive_indices": [2.307, 2.495, 2.952], "birefringence": 0.645, "reflectance_below_the_gap": 0.197, "electronic_polarisability_Å3_per_formula_unit": 35.0, "electronic_permittivity_tensor": [[5.89, 0, -1.27], [0, 6.23, 0], [-1.27, 0, 8.14]], "born_charges_e": [{"site": "Rb", "mean": 1.39, "tensor": [[1.4, 0, -0.06], [0, 1.5, 0], [-0.1, 0, 1.26]]}, {"site": "Te", "mean": 3.11, "tensor": [[2.89, 0, -2.46], [0, 3.95, 0], [-4.3, 0, 2.48]]}, {"site": "Se", "mean": -1.47, "tensor": [[-1.42, -0.84, 0.64], [-0.78, -1.74, 0.24], [1.12, 1.11, -1.25]]}]}, "ground_state": {"method": "r²SCAN+rVV10", "program": "dft", "energy_above_hull_meV_per_atom": 0, "magnetic_order": "none"}, "notes_on_the_results": {"notes": ["Where the gap without exact exchange is narrow or closed, as it is here, HSE06's electronic permittivity can be far off."]}, "run_times": {"this_property": ["HSE06 single point (7 atoms, 36 k-points): 15 s on 16 vCPUs (AMD EPYC).", "HSE06 DFPT permittivity and Born charges with their ground state (7 atoms, 36 k-points, further k-points of its own for the field's response): 5.1 min on 16 vCPUs (AMD EPYC).", "Together these used 86 vCPU-minutes."]}}